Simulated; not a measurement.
{"formula": "Ca6La2Mn7CrO24", "space_group": "P-1", "property": "magnetic moments under pressure", "method": {"name": "r²SCAN+U (U = 1.7 eV on Mn and 1 eV on Cr), from cells of slightly less and more volume with the shape and atoms relaxed, at 0 K", "program": "dft", "known_error": "In our tests of r²SCAN on three strongly magnetic metals, the net moment's fall with pressure was within 12% of the measured one in two of them, but three times too small in YFe₂, and in 29 crystals whose d ln m/d ln V was 1 or more, another meta-GGA found no magnetic order in half, and typically differed by a factor of two in the rest."}, "notes": ["The remaining notes are on the crystal's structure and ground state.", "r²SCAN+U can choose the wrong magnetic order, or give one to a crystal that really has none."], "caution": "Some of these results are doubtful; see the notes after them.", "structure": {"cell": {"a": 7.573, "b": 7.543, "c": 7.548, "alpha": 89.87, "beta": 89.98, "gamma": 89.92}, "sites": [["Ca", "2i", 0.2506, 0.7566, 0.2572], ["Ca", "2i", 0.2516, 0.7633, 0.7638], ["Ca", "2i", 0.2525, 0.2684, 0.7685], ["La", "2i", 0.2507, 0.2529, 0.2671], ["Mn", "1a", 0, 0, 0], ["Mn", "1b", 0, 0, 0.5], ["Mn", "1c", 0, 0.5, 0], ["Mn", "1d", 0.5, 0, 0], ["Mn", "1e", 0.5, 0.5, 0], ["Mn", "1f", 0.5, 0, 0.5], ["Mn", "1g", 0, 0.5, 0.5], ["Cr", "1h", 0.5, 0.5, 0.5], ["O", "2i", 0.0021, 0.0403, 0.2504], ["O", "2i", 0.0308, 0.7494, 0.0379], ["O", "2i", 0.035, 0.5396, 0.7503], ["O", "2i", 0.0433, 0.249, 0.5368], ["O", "2i", 0.2432, 0.5297, 0.4609], ["O", "2i", 0.2493, 0.4659, 0.0279], ["O", "2i", 0.2502, 0.0353, 0.993], ["O", "2i", 0.2493, 0.956, 0.4944], ["O", "2i", 0.4589, 0.2433, 0.5347], ["O", "2i", 0.4679, 0.5365, 0.7564], ["O", "2i", 0.4689, 0.7506, 0.0383], ["O", "2i", 0.4979, 0.0403, 0.2495]], "relaxed_in": "r²SCAN+U (U = 1.7 eV on Mn and 1 eV on Cr)", "starting_structure": "a calculated one from the Alexandria database"}, "values": {"log_moment_slope_with_log_volume": null, "hydrostatic_bulk_modulus_GPa": null}, "ground_state": {"method": "r²SCAN+U", "program": "dft", "energy_above_hull_meV_per_atom": 10, "magnetic_order": "ferrimagnetic", "kind_of_order_is_decided_in_this_method": false}, "notes_on_the_results": {"notes": ["Under pressure the cell's shape doesn't follow smoothly, so the numbers that follow may be far off, and don't count as results. With 2% less and more volume (steps of 0.02 in ln V), and the shape and atoms relaxed, in the same magnetic order, the pressure changes by +3.85 and −3.51 GPa, which is a bulk modulus of 184 GPa. Each 1% of volume changes a by 0.29%, b by 0.38% and c by 0.33%, and the angles too. The integral of the spin density's size, which is 0.68 μB per atom, changes by −1.14% when squeezed and by +1.19% when stretched, so d ln m/d ln V is 0.58. The net moment doesn't change.", "Its elastic constants didn't settle whether the structure is mechanically stable, and these results are for it with its symmetry kept.", "The remaining notes are on the crystal's structure and ground state.", "The magnetic order is undecided, since the lowest states are too close to rank with confidence.", "The ground state's Fermi level lies about 0.7 eV above a gap of about 0.4 eV, with 4 electrons between them for every 40 atoms.", "The crystal comes out as a metal with its U, which suits insulators: a U favours moments, and an order of charges or orbitals that would open a gap can be missed."]}, "run_times": {"this_property": ["r²SCAN+U relaxation in a fixed cell, 11 runs (40 atoms, 200 k-points, spin-polarised): from 3.9 min (4 steps) to 15 min (20 steps) on 16 vCPUs (AMD EPYC), summing to 74 min."]}}